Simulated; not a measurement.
{"formula": "CoTiO3", "space_group": "R-3", "property": "the electronic and static permittivities, Born charges and optical vibrations at Γ", "method": {"name": "the dielectric response, starting from the crystal as relaxed in r²SCAN", "program": "our DFT code", "run_in": "r²SCAN, with HSE06's ε∞", "as_run": ["Our DFT code calculated the vibrations at Γ and the Born charges in r²SCAN, from the forces and the Berry phases with atoms moved, for the relaxed crystal, in its magnetic order. Perturbation theory here doesn't take that functional with spin, so the electronic permittivity is HSE06's, on the same structure. In our tests HSE06's electronic permittivity was 5% below the measured one in MnO, and 7 to 25% below PBEsol+U's in four oxides."], "by_quantity": ["birefringence: HSE06, on the structure from r²SCAN, of the electrons alone, at long wavelengths; in size", "electronic permittivity: HSE06, on the structure from r²SCAN", "refractive index: HSE06, on the structure from r²SCAN, of the electrons alone, at long wavelengths"], "in_general": "Perturbation theory gives the electronic permittivity and, except in most magnets, the Born charges. Where it can't take the ground state's functional, another stands in. Harmonic vibrations give the ions' part. Against measurements, r²SCAN's electronic permittivity was typically 5% off (HSE06's 2%), at worst 31% high or 66% low, and the top frequency 3%. Across 120 crystals, r²SCAN's static permittivity was typically 4% off below 20, and 21% above. Our DFT code gives the electrons' response and force constants. A repeat uses VASP. Our own scripts take slopes where runs give only forces or Berry phases, impose symmetry and sum rules, find the modes, and apply Gonze and Lee's formulas."}, "notes": ["Our DFT code calculated the vibrations at Γ and the Born charges in r²SCAN, from the forces and the Berry phases with atoms moved, for the relaxed crystal, in its magnetic order. Perturbation theory here doesn't take that functional with spin, so the electronic permittivity is HSE06's, on the same structure. In our tests HSE06's electronic permittivity was 5% below the measured one in MnO, and 7 to 25% below PBEsol+U's in four oxides."], "values": {"electronic_permittivity": "5.24 (in HSE06, on the structure from r²SCAN)", "static_permittivity": 20.7, "refractive_index": "2.29 (in HSE06, on the structure from r²SCAN)", "birefringence": "0.176 (in HSE06, on the structure from r²SCAN)", "lowest_optical_vibration_at_Γ_in_cm⁻¹": "167 (in r²SCAN)", "highest_vibration_at_Γ_without_the_longitudinal_shift_in_cm⁻¹": "679 (in r²SCAN)", "highest_vibration_at_Γ_with_the_longitudinal_shift_in_cm⁻¹": 777}, "structure": {"cell": {"a": 5.052, "c": 13.833}, "sites": [["Co", "6c", 0, 0, 0.1446], ["Ti", "6c", 0, 0, 0.3553], ["O", "18f", 0.0187, 0.3696, 0.9202]], "relaxed_in": "r²SCAN", "starting_structure": "a measured one from the Crystallography Open Database"}, "notes_on_the_results": {"notes": ["Electronic permittivity ε∞, with the ions held: 5.51 in the plane of a and b and 4.71 along c, with a mean of 5.24. Well below the gap and above the vibrations, the mean gives a refractive index of 2.290, and the birefringence is 0.176, with the lower index for a field along c.", "Born charges in e, as means over directions: Co +2.35 (principal values +2.20, +2.20 and +2.67), Ti +5.25 (principal values +3.84, +5.96 and +5.96), O −2.54 (principal values −3.68, −2.52 and −1.41).", "Static permittivity, with the ions free and the cell held: 22.8 in the plane of a and b and 16.3 along c, with a mean of 20.7. Of the 15.4 that the ions add to the mean, 5.99 comes from the vibration at 298 cm⁻¹ (kinetic energy 74% O and 16% Co), 2.68 from that at 240 cm⁻¹ (52% Co and 46% O) and 2.21 from that at 510 cm⁻¹ (87% O and 13% Ti). The lowest vibration that adds 0.1 or more is at 229 cm⁻¹ (44% Co, 41% Ti and 15% O), and adds 1.25. The polar vibrations' mean frequency, weighted by what each adds and taken over inverse squares, is 307 cm⁻¹.", "Optical vibrations at Γ, without the longitudinal shift, run from 167 to 679 cm⁻¹, and number 27. The lowest one's kinetic energy is 88% Co and 11% Ti, and the highest one's 99% O. With the field that a long polar wave brings, the highest frequency in any direction is 777 cm⁻¹, and that vibration's kinetic energy is 68% O and 30% Ti.", "For comparison, the crystal was relaxed again and calculated wholly in PBEsol, with a U of 3.32 eV on Co. Its volume there is 0.2% smaller. That gives a mean electronic permittivity of 6.60 and a static one of 22.8, with the lowest vibration at 166 cm⁻¹."]}, "run_times": {"this_calculation": ["Our DFT code, r²SCAN finite-difference Γ-point phonons with their ground state (20 atoms, 108 k-points, spin-polarised): 43 min on 16 vCPUs (Intel Xeon).", "Our DFT code, r²SCAN single point with Berry-phase polarisation, 11 runs (20 atoms, 8×8×8 k-mesh, spin-polarised): 2.0 to 13 min each on 16 vCPUs, summing to 1.9 h.", "Our DFT code, HSE06 single point (20 atoms, 49 k-points, spin-polarised): 4.7 min on 16 vCPUs (Intel Xeon).", "Our DFT code, HSE06 DFPT permittivity and Born charges with their ground state (20 atoms, 49 k-points, spin-polarised): 14 min on 32 vCPUs (AMD EPYC).", "Our DFT code, PBEsol+U single point, 4 runs (20 atoms, spin-polarised): from 6 s (49 k-points) to 14 s (32 k-points, light settings) on 4 vCPUs, summing to 41 s.", "Our DFT code, PBEsol+U single point (20 atoms, 242 k-points, spin-polarised): 11 s on 16 vCPUs (Intel Xeon).", "Our DFT code, PBEsol+U search for the lowest filling of the orbitals, 2 runs (20 atoms, 16 k-points, spin-polarised, light settings): 7 to 29 s each on 4 vCPUs.", "Our DFT code, PBEsol+U relaxation (20 atoms, 49 k-points, spin-polarised, 5 steps): 14 s on 16 vCPUs (AMD EPYC).", "Our DFT code, PBEsol+U single point with band energies, 2 runs (20 atoms, 242 k-points, spin-polarised): 14 s (bands at 48 k-points) and 25 s (bands at 29 k-points) on 16 vCPUs.", "Our DFT code, PBEsol+U DFPT Γ-point phonons, permittivity and Born charges with their ground state (20 atoms, 81 k-points, 200-point k-mesh for the field's response in a reduced basis, spin-polarised): 35 min on 16 vCPUs (Intel Xeon).", "Together these used 60 vCPU-hours."]}}